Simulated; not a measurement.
{"formula": "Mg3Au2Zn4", "space_group": "C2/m", "property": "electric field gradients and quadrupole couplings", "method": {"name": "r²SCAN", "program": "dft", "known_error": "These runs use's own PAW data, which differ from the ground state's."}, "notes": ["The gradients are for atoms at rest. Vzz is the tensor's principal value of largest size. A coupling is the size of eQVzz/h, for the isotope's tabulated quadrupole moment Q (Stone, IAEA, INDC(NDS)-0833, 2021). A site's number counts its element's sites in the structure's order.", "Spin–orbit coupling is left out, which can move the gradients at and beside Au. In our tests it moved some heavy elements' by next to nothing, and Bi's in Bi₂Se₃ by over half."], "caution": "Some of these results are doubtful; see the notes after them.", "structure": {"cell": {"a": 12.833, "b": 4.264, "c": 6.148, "beta": 109.34}, "sites": [["Mg", "2a", 0, 0, 0], ["Mg", "4i", 0.1417, 0, 0.511], ["Au", "4i", 0.3565, 0, 0.8209], ["Zn", "4i", 0.2539, 0, 0.1405], ["Zn", "4i", 0.465, 0, 0.2888]], "relaxed_in": "r²SCAN", "starting_structure": "a calculated one from the Alexandria database"}, "values": {"sites": {"Mg1": {"Vzz_1e21_V_per_m2": 2.13, "asymmetry": 0.44, "isotope": "25Mg", "quadrupole_coupling_size_MHz": 10.3, "highest_NQR_line_MHz": 2.97}, "Mg2": {"Vzz_1e21_V_per_m2": -0.63, "asymmetry": 0.54, "isotope": "25Mg", "quadrupole_coupling_size_MHz": 3.03, "highest_NQR_line_MHz": 0.865}, "Au": {"Vzz_1e21_V_per_m2": 13.7, "asymmetry": 0.12, "Vzz_axis": "towards a neighbouring Zn", "isotope": "197Au", "quadrupole_coupling_size_MHz": 181, "highest_NQR_line_MHz": 90.6}, "Zn1": {"Vzz_1e21_V_per_m2": 6.36, "asymmetry": 0.12, "isotope": "67Zn", "quadrupole_coupling_size_MHz": 18.8, "highest_NQR_line_MHz": 5.61}, "Zn2": {"Vzz_1e21_V_per_m2": 4.25, "asymmetry": 0.66, "isotope": "67Zn", "quadrupole_coupling_size_MHz": 12.5, "highest_NQR_line_MHz": 3.51}}}, "ground_state": {"method": "r²SCAN", "program": "dft", "energy_above_hull_meV_per_atom": 67, "magnetic_order": "none"}, "notes_on_the_results": {"notes": ["By Löwdin's projections in the DFT code, Au's d orbitals hold 9.80 electrons, and dxy + dx²−y² − (dxz + dyz)/2 − dz² is −0.02, with z along the axis of Vzz. These counts move charge from anions to cations, so they compare only between sites with like neighbours, and to about 0.03 electron. A positive imbalance makes Vzz more positive, but uneven p orbitals, which aren't counted, often outweigh it.", "The gradient at Au is less sure than the known error says. Those of linear gold(I) were 11 to 38% too small, and those of square-planar gold(III) up to 1.9 mm/s off, most of all where the measured one is near zero.", "At Mg1, Mg2, Zn1 and Zn2, a coarser mesh of k-points may change the gradient by up to a quarter, or by 0.04 × 10²¹ V/m² where it is small."]}, "run_times": {"this_property": ["r²SCAN single point with electric field gradients (9 atoms, 2,880 k-points): 56 s on 16 vCPUs (Intel Xeon).", "r²SCAN single point with electric field gradients on a coarser k-mesh as a check (9 atoms, 1,375 k-points): 2.8 min on 4 vCPUs (Intel Xeon).", "r²SCAN single point (9 atoms, 576 k-points): 14 s on 16 vCPUs (AMD EPYC).", "Together these used 30 vCPU-minutes."]}}